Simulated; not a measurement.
{"formula": "Rh2FeGe", "space_group": "I4/mmm", "property": "relaxed structure and formation energy", "method": {"name": "r²SCAN", "program": "dft", "known_error": "On magnetic metals in our tests, it missed measured formation enthalpies by 0.08 eV per atom and volumes by 2% on average. Its competing phases and elements may have used any of our builds. Put on one zero, their energies agreed within 0.13 meV per atom in nine of ten, but about one magnetic run in fifty ended in another state."}, "notes": ["A learned potential took the relaxation's first steps, and DFT finished it. No distortion of lower symmetry was looked for, except any that an order of spins or orbitals brings, so the crystal may be unstable against one.", "The hull is built from a list of measured and predicted phases of these elements, in the same method. Most of those were relaxed by a learned potential and then loosely by DFT, which in a few left the potential's cell as it was.", "In our tests the cohesive energies of 22 transition metals missed by 0.4 eV per atom on average, and a compound carries its elements' errors in proportion.", "The states at the Fermi level are averaged over about 0.1 eV.", "The formation energy is relative to fcc Rh, ferromagnetic bcc Fe and diamond Ge.", "r²SCAN puts the magnetic metals Cr, Fe and Co too low in energy beside many of their compounds, so one that has been made can seem unstable, most of all where that element is among its competing phases. In our tests, the formation energies of CoSb, Co₂P, Zr₂Co, HfCo₂, FeGe, FeSi and Cr₃Si lay about 0.1 to 0.2 eV per atom above measured ones, but those of Pt's alloys with Cr or Fe (CrPt₃, FePt, FePt₃ and Fe₃Pt) lay about as far below.", "r²SCAN can give a metal moments that are too large, or that the real one lacks, and can choose the wrong order."], "caution": "Some of these results are doubtful; see the notes after them.", "values": {"formation_energy_eV_per_atom": -0.401, "energy_above_hull_meV_per_atom": 9, "cohesive_energy_eV_per_atom": 5.26, "band_gap_eV": 0.0, "states_at_fermi_level_per_eV_per_atom": 0.26, "unenhanced_sommerfeld_coefficient_mJ_per_K2_per_mol_of_atoms": 0.61, "density_g_per_cm3": 10.3, "volume_Å3_per_atom": 13.48, "magnetic_order": "ferromagnetic", "kind_of_order_is_decided_in_this_method": true, "net_moment_μB_per_formula_unit": 4.12, "dimensions_of_bonding": 3, "is_polar": false, "nearest_neighbours_Å": {"Rh–Fe": 2.62, "Rh–Ge": 2.62}, "neighbours": {"Rh": "4 Fe at 2.62 Å, 4 Ge at 2.62 Å and 4 Rh at 2.82 Å [cuboctahedron]", "Fe": "8 Rh at 2.62 Å and 4 Ge at 2.82 Å [cuboctahedron]", "Ge": "8 Rh at 2.62 Å and 4 Fe at 2.82 Å [cuboctahedron]"}, "shortest_distances_of_other_pairs_Å": {"Fe–Fe": 3.99, "Ge–Ge": 3.99}, "lowest_mixture_of_other_formulas": [{"formula": "FeRh4Ge2", "space_group": "R-3m", "share_of_atoms": 0.7, "formation_energy_eV_per_atom": -0.46, "structure_is_from": "Alexandria"}, {"formula": "Fe3Rh", "space_group": "P4/mmm", "share_of_atoms": 0.2, "formation_energy_eV_per_atom": -0.165, "structure_is_from": "Alexandria"}, {"formula": "RhGe", "space_group": "Pnma", "share_of_atoms": 0.1, "formation_energy_eV_per_atom": -0.558, "structure_is_from": "the Materials Project"}], "energy_above_that_mixture_meV_per_atom": 9}, "measured": ["Measured on Rh2FeGe (phase not stated): saturation moment per atom 0.547 μB (77 K, in 3 kOe).", "Measured on Rh2FeGe (L21 type, tetragonally distorted, I4/mmm): saturation moment per atom 0.547 μB (77 K, in 3 kOe field, may be unsaturated)."], "structure": {"cell": {"a": 3.994, "c": 6.758}, "sites": [["Rh", "4d", 0, 0.5, 0.25], ["Fe", "2a", 0, 0, 0], ["Ge", "2b", 0, 0, 0.5]], "relaxed_in": "r²SCAN", "before_relaxation": {"source": "a calculated one from the Alexandria database", "space_group": "I4/mmm", "cell": {"a": 4.021, "c": 6.815}, "sites": [["Rh", "4d", 0, 0.5, 0.25], ["Fe", "2a", 0, 0, 0], ["Ge", "2b", 0, 0, 0.5]]}}, "notes_on_the_results": {"notes": ["Learned potentials relaxed some other structures of this formula and put them higher, and DFT didn't calculate them, so one may still be lower. The nearest is in space group Fm-3m, and is estimated to lie about 45 meV per atom higher.", "The relaxed crystal is itself among the listed phases, one built by analogy with a form of Rh₂FeSn."]}, "run_times": {"relaxation_and_ground_state": ["The learned potential PET-OMat, first guess at the structure, which DFT may not use (4 atoms): 8 s on 4 vCPUs (AMD EPYC).", "r²SCAN single point, 12 runs: from 6 s (4 atoms, 200 k-points, spin-polarised) to 39 s (16 atoms, 200 k-points, spin-polarised, light settings) on 4 vCPUs (AMD EPYC), summing to 2.8 min.", "r²SCAN single point, 3 runs (spin-polarised): from 12 s to 14 s (both of those: 16 atoms, 216 k-points, light settings) on 16 vCPUs (AMD EPYC), summing to 39 s.", "r²SCAN relaxation (4 atoms, 9×9×9 k-mesh, spin-polarised, 5 steps): 16 s on 4 vCPUs (AMD EPYC).", "r²SCAN relaxation, 3 runs (spin-polarised): from 15 s (4 atoms, 3,888 k-points, 4 steps) to 17 s (8 atoms, 405 k-points, 5 steps) on 16 vCPUs (AMD EPYC), summing to 48 s.", "r²SCAN single point with band energies (4 atoms, 3,888 k-points, bands at 336 k-points, spin-polarised): 16 s on 16 vCPUs (AMD EPYC).", "Together these used 40 vCPU-minutes."]}}